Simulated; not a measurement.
{"step": "BI3* → BI2* + I*", "covered_by": "B*, 26 in the cell, or 23.2 a nm²", "face": "Mo(110)", "about": "Part of a network of reactions for the thermal atomic layer deposition of Mo on itself. The slab was cut from the crystal at rev-vdW-DF2's lattice (a = 3.149 Å), and is 6.7 Å thick, with its lowest 50% of atoms held. In rev-vdW-DF2's tests of this slab with Cl, CO and an adatom, a finer k-mesh than the energies' moved an energy of adsorption by up to 0.03 eV (1.5%), a wider cell (where the site was the same) by 0.02 eV (0.8%), and more held layers by 0.02 eV (0.9%), where the percentages are of those energies' mean size. ", "method": "Plane-wave PAW DFT in our DFT code. rev-vdW-DF2 made the structures and vibrations, from starts that learned potentials proposed, and r²SCAN+rVV10, optB88-vdW and RPBE are single points on those structures. optB88-vdW is close kin to rev-vdW-DF2, so their agreement shows little. RPBE has no dispersion, so it binds large fragments too weakly, to the slab and to each other. A star marks what is adsorbed. Energies are electronic, with no zero-point energy unless they say so. PET-MAD ran with D3 dispersion. The slab is Mo64, with its lowest 32 atoms held, in a cell of 1.12 nm² by 25 Å, with a dipole correction. Its k-mesh is 2×2 shifted for structures and 3×3 for energies, which are extrapolated from a Gaussian smearing of 0.2 eV. Each energy had a search for lower electronic states. rev-vdW-DF2's also tested for a magnet, and the other methods have spin only where it found one. In a bond or a structure the slab's atoms are marked (s) and the layer's (l), and z is from the slab's highest atom under the layer alone. Atoms count as bonded within 1.22 times the sum of their covalent radii plus 0.1 Å, and hollows of different stacking aren't told apart. Wavenumbers are with the slab held still, so by the reduced mass the stretch of a bond to one of its atoms is too low, by up to about half where that atom is much the lighter. The layer is held still too, so the stretch of a heavy atom's bond to one of its light atoms can be several times too low. The layer serves as the surface. Its atoms stay near their places in the lowest arrangement found in which all touch the slab, and none of the slab's moves by over about 1.8 Å. Each energy is taken against that layer alone. Whatever the equation names is added to the whole layer. Whether such a layer would form, or last at a process's temperature, isn't tested here. Each reactant and product is at its lowest found, in a cell of its own with the whole layer.", "the_layer_alone_in_rev-vdW-DF2": {"copies_by_their_bonds": {"B to 3 Mo": 22, "B to 4 Mo": 4}, "contacts_of_bonding_length_between_copies": {"B–B": 40}}, "search": "The learned potential PET-MAD began 18 scans and 40 guesses with the bonds half made, and refined the lowest. DFT tried 3 of its lowest paths, and a lower one may exist. Moves between sites are taken to be faster than the step.", "known_errors": ["Against 15 barriers of small molecules on Ru, Rh, Ir and NiAl, derived from measurements (three are those of functionals that match molecular beams, one of them RPBE), the mean absolute error was 0.41 eV (46% of the mean size) in rev-vdW-DF2, 0.50 (55%) in r²SCAN+rVV10, 0.35 (39%) in optB88-vdW and 0.16 (18%) in RPBE. On average rev-vdW-DF2 put the 7 from the gas 0.56 eV (77%) too low, the 5 splittings on the surface 0.29 eV (31%) too low and the 3 recombinations 0.28 eV (22%) too high. In rev-vdW-DF2, 29 differences between them of over 0.2 eV (0.87 on average) were 58% off, and 86% had the right sign. So rev-vdW-DF2 missed our pass mark (0.2 eV and 25%, with differences under 50% off and 85% right in sign). RPBE met it. Trends between faces are barely tested. No measured case had a halogen, a precursor or a large ligand, or was on Mo or a silicide.", "That check is of clean faces. Among spectators only two values were checked, water's binding among O on Ru and CO's barrier to burning among O on Rh (with 0.44 of a layer, against the measured 0.5), and the mean absolute error was 0.18 eV (20% of the mean size) in rev-vdW-DF2, 0.33 (37%) in r²SCAN+rVV10, 0.18 (21%) in optB88-vdW and 0.27 (30%) in RPBE. These are too few for a pass.", "A lower arrangement may exist. A fragment that is no step's reactant has seldom had such a start.", "Of 161 random states and tops on covered faces, a search twice as long from another seed found one lower by over 0.1 eV for 29 (18%), by 1.12 eV at most, and only a higher one for 25. It found one for 1 of the 2 that had none.", "In 14 random cases with no spin in the narrower cells, VASP's r²SCAN+rVV10 gave the saddles' heights over their two ends within 0.008 eV of this program's on average (1.0% of their mean size), and 0.04 eV at worst."], "outcome": "The top is a saddle that was converged on DFT's forces, with a negative curvature along its mode. DFT relaxations from its two sides gave the structures before and after it. Those could stop at 0.05 eV/Å, so either may be a shelf and no true minimum.", "top_above_the_reactants_eV": {"covered": {"rev-vdW-DF2": 0.06, "r²SCAN+rVV10": 0.08, "optB88-vdW": 0.05, "RPBE": 0.06, "range": "0.03 eV, of values near zero (0.03 eV without RPBE)"}}, "top_above_the_free_molecule_eV": {"covered": {"rev-vdW-DF2": -1.68, "r²SCAN+rVV10": -1.64, "optB88-vdW": -1.62, "RPBE": -0.13, "range": "1.55 eV, 122% of their mean size (0.06 eV without RPBE)", "signs": "agree"}}, "top_above_the_products_eV": {"covered": {"rev-vdW-DF2": 0.72, "r²SCAN+rVV10": 0.78, "optB88-vdW": 0.7, "RPBE": 0.87, "range": "0.17 eV, 22% of their mean size (0.08 eV without RPBE)"}}, "reaction_energy_eV": {"covered": {"rev-vdW-DF2": -0.66, "r²SCAN+rVV10": -0.7, "optB88-vdW": -0.65, "RPBE": -0.82, "range": "0.17 eV, 24% of their mean size (0.05 eV without RPBE)", "signs": "agree"}}, "rates": {"about": "By transition-state theory, at kT/h over the highest in free energy of the top and the two sides, with no tunnelling, diffusion or count of equivalent paths. Where two fragments meet, a constant is per site, and is to be multiplied by both coverages. The adsorbate's atoms vibrate harmonically on a rigid slab, with imaginary modes and those under 50 cm⁻¹ raised to that, which understates the entropy of what is loosely bound. They leave out the layer's own vibrations and the entropy of its arrangements.", "°C": [200, 300, 400], "forward": {"rev-vdW-DF2_zero_point_change_to_the_top_eV": 0.0, "rev-vdW-DF2_prefactor_over_the_top_at_300_°C_per_s": "2.0e+12", "log10_rate_constant_per_s": {"rev-vdW-DF2": [11.7, 11.8, 11.9], "r²SCAN+rVV10": [11.5, 11.7, 11.8], "optB88-vdW": [11.8, 11.9, 11.9], "RPBE": [11.7, 11.8, 11.9], "range": [0.3, 0.2, 0.1], "range_without_RPBE": [0.3, 0.2, 0.1]}}, "backward": {"rev-vdW-DF2_zero_point_change_to_the_top_eV": -0.01, "rev-vdW-DF2_prefactor_over_the_top_at_300_°C_per_s": "2.1e+12", "log10_rate_constant_per_s": {"rev-vdW-DF2": [4.7, 6.1, 7.0], "r²SCAN+rVV10": [4.2, 5.6, 6.6], "optB88-vdW": [5.0, 6.3, 7.2], "RPBE": [3.1, 4.8, 5.9], "range": [1.9, 1.5, 1.3], "range_without_RPBE": [0.8, 0.7, 0.6]}}, "from_the_gas": {"about": "Of an ideal gas that is trapped at every collision, and then either leaves or takes this step, on 15 sites a nm².", "collisions_per_site_and_s_at_10_Pa": [4100.0, 3700.0, 3400.0], "log10_chance_per_collision": {"rev-vdW-DF2": [0.0, 0.0, 0.0], "r²SCAN+rVV10": [0.0, 0.0, 0.0], "optB88-vdW": [0.0, 0.0, 0.0], "RPBE": [-3.9, -4.0, -4.0], "range": [3.9, 4.0, 4.0], "range_without_RPBE": [0.0, 0.0, 0.0]}}}, "in_rev-vdW-DF2": {"apart": {"BI3*": "I to 1 B (×2); B to 1 B", "I*": "I to 1 B", "BI2*": "B to 2 B; I to 1 B"}, "along_the_path": {"before": {"eV_against_the_top_on_the_structures_mesh": -0.06, "parting_B2–I3_Å": 2.39, "bonded": "I to 1 B (×2); B to 1 B"}, "top": {"eV_against_the_top_on_the_structures_mesh": 0.0, "parting_B2–I3_Å": 2.98, "bonded": "I to 1 B (×2); B to 1 B"}, "after": {"eV_against_the_top_on_the_structures_mesh": -0.09, "parting_B2–I3_Å": 3.85, "bonded": "I to 1 B (×2); B to 2 B"}}, "at_the_top": {"bonds_to_the_slab_Å": {"I1–B(l)": [2.35], "B2–B(l)": [1.69], "I3–B(l)": [2.25]}, "own_bonds_Å": {"I1–B2": 2.37, "B2–I4": 2.15}, "bader_charge_e": -0.03, "bader_charges_e": {"I1": -0.0, "B2": 0.24, "I3": -0.1, "I4": -0.17}, "work_function_eV": {"the_layer_alone": 5.95, "with_it": 5.13}, "wavenumbers_cm-1": "51i 31 44 48 65 88 112 120 133 177 415 705", "structure_Å": "I1 0.00 0.00 3.89; B2 -1.27 -1.86 3.16; I3 0.92 -3.82 3.64; I4 -2.60 -2.38 4.78; B(l) 0.33 0.50 1.62; B(l) -1.55 -2.04 1.51; B(l) 1.51 -4.22 1.50"}}, "notes": ["On the clean face's lowest proposed path DFT found no saddle, as it only falls towards the products, so there is no top to compare."], "doubts": ["Some of these results are doubtful; see the notes after them."], "notes_on_the_results": {"doubts": ["In rev-vdW-DF2 1 of 4 starts of BI3* didn't stay as they were. The lowest of those became BI2* + I*, 0.65 eV below the given state, which may be short-lived."]}, "run_times": ["a search for a fragment's layers with the learned potential PET-MAD (90 atoms): 1,291 s on 16 vCPUs (AMD EPYC).", "anneals by molecular dynamics, and relaxations with a learned potential, and not DFT (90 atoms): 108 s on one shared H100.", "relaxations with a learned potential, and not DFT (90 atoms): 1 s on one shared H100.", "rev-vdW-DF2 relaxation of a slab in our DFT code, 5 runs (90 atoms): 45 to 325 s each on 16 vCPUs (AMD EPYC, Intel Xeon).", "rev-vdW-DF2 single point on a slab in our DFT code, with a search for lower electronic states, 4 runs (90 to 94 atoms): 34 to 1,402 s each on 16 vCPUs (AMD EPYC, Intel Xeon).", "a search for a fragment's poses with the learned potential PET-MAD (94 atoms): 738 s on 16 vCPUs (Intel Xeon).", "a search for a step's saddles with the learned potential PET-MAD (94 atoms): 1,571 s on 16 vCPUs (Intel Xeon).", "rev-vdW-DF2 search for a saddle and its ends in our DFT code, with the learned potential PET-MAD choosing the steps (94 atoms): 620 s on 16 vCPUs (Intel Xeon).", "r²SCAN+rVV10 single point on a slab in our DFT code, with a search for lower electronic states, 2 runs (90 to 94 atoms): 242 to 268 s each on 16 vCPUs (Intel Xeon).", "optB88-vdW single point on a slab in our DFT code, with a search for lower electronic states, 2 runs (90 to 94 atoms): 61 to 79 s each on 16 vCPUs (AMD EPYC, Intel Xeon).", "RPBE single point on a slab in our DFT code, with a search for lower electronic states, 2 runs (90 to 94 atoms): 63 to 146 s each on 16 vCPUs (Intel Xeon).", "rev-vdW-DF2 force constants of an adsorbate by finite differences in our DFT code (94 atoms): 714 s on 16 vCPUs (Intel Xeon)."]}